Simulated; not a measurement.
{"guest": "Ge", "face": "C54-TiSi₂(131)", "about": "Ge in place of Ti, from the face inwards. That bears on whether it gathers at the face of a growing film of TiSi2, or is buried in it. The face was cut from the crystal with a = 4.81, b = 8.27, c = 8.54 Å, with Si and Ti outermost.", "method": "Plane-wave PAW DFT in VASP 6.6.1, with its usual datasets at 450 eV. rev-vdW-DF2 made the structures, from the proposals of the learned potential PET-MAD. RPBE, BEEF-vdW and r²SCAN+rVV10 are single points on those, with all lengths scaled to each one's own lattice. The face is an ideal one, in a small cell with no other defect, and energies are electronic unless they say otherwise. The slab is Ti20Si40, 9.8 Å thick with its lowest 18 atoms held, in a cell of 0.74 nm² by 23.3 Å. Its k-mesh is 3×2 shifted for structures and 4×4 shifted for energies, which are extrapolated from a Gaussian smearing of 0.2 eV, and have a dipole correction. The slab's runs have no spin, and each state was tested for a magnet from one start in rev-vdW-DF2. Against rev-vdW-DF2's, lengths are +0.7% in RPBE, -0.1% in BEEF-vdW, -0.4% in r²SCAN+rVV10. The guest is counted from solid Ge, and the atom that it replaces from solid Ti, which needn't be in equilibrium with this compound.", "search": "One Ti atom was replaced in each of 4 of its planes. At each site, PET-MAD relaxed 32 starts up to 1.5 Å off the site, and DFT the lowest one or two that stayed within 2.4 Å of it and left the other atoms on theirs. Any structure in which whole planes of the film had slid was set aside, even if lower, since these values are for the unfaulted film. The guest may be lower between the atoms, on top of the face, or where a neighbour has filled the site, none of which is sought here, and nor is any barrier.", "known_errors": ["Our check against measurements, mostly quoted ones, had only lone atoms in pure metals, with no halogen and only two on a lattice site. It added the interstitials' zero-point energies. For the deepest H's energy against the enthalpy of solution in the bulk, in 14 cases (H), rev-vdW-DF2 was off by a mean 0.11 eV (24% of their mean size), and by 21% in the changes between them, which met our mark. The first figure is 42% in RPBE, 52% in BEEF-vdW and 23% in r²SCAN+rVV10. For the face's state against the deepest, beside the enthalpy of segregation, in 15 cases (C, S, Si and H), rev-vdW-DF2 was off by a mean 0.29 eV (23% of their mean size), and by 56% in the changes between them, which missed our mark. The first figure is 25% in RPBE, 25% in BEEF-vdW and 30% in r²SCAN+rVV10. Those on a lattice site were off by 0.70 eV (50%) and 0.75 eV (79%), against measurements that we had marked beforehand as weak.", "In random samples, the differences between a case's states and tops moved by a mean 0.01 eV (1% of their mean size) and at most 0.10 eV, in 174 cases, with two more k-points each way in rev-vdW-DF2. Lone atoms' formation energies then moved by a mean 0.01 eV (1% of their mean size) and at most 0.14 eV, in 171 cases. The Bader charges' grid wasn't tested.", "Our DFT code, a second code with its own datasets, differed on the energies between states and tops by a mean 0.02 eV (1% of their mean size) and at most 0.14 eV, in 122 cases, and in r²SCAN+rVV10 by a mean 0.02 eV (1% of their mean size) and at most 0.15 eV, in 122 cases. It didn't repeat the formation energies.", "On lattice sites, a larger slab moved those differences in rev-vdW-DF2 by a mean 0.11 eV (13% of their mean size) and at most 0.53 eV, in 18 cases, and the formation energies by a mean 0.09 eV (5% of their mean size) and at most 0.59 eV, in 20 cases.", "Between the atoms, a larger slab moved those differences in rev-vdW-DF2 by a mean 0.08 eV (4% of their mean size) and at most 0.37 eV, in 9 cases, and the formation energies by a mean 0.05 eV (4% of their mean size) and at most 0.20 eV, in 9 cases.", "With three times the starts, on the same potential, 1 of 119 states and 1 of 15 tops were new or over 0.05 eV lower."], "sites": [{"site_under_the_outermost_atoms_Å": 0.0, "the_guest_lies": "in the site", "formation_energy_eV": {"rev-vdW-DF2": 1.14, "RPBE": 1.19, "BEEF-vdW": 1.23, "r²SCAN+rVV10": 1.42, "range": "0.28 eV, 22% of their mean size", "signs": "agree"}, "energy_over_that_at_4.6_Å_eV": {"rev-vdW-DF2": -2.79, "RPBE": -2.66, "BEEF-vdW": -2.83, "r²SCAN+rVV10": -2.94, "range": "0.28 eV, 10% of their mean size", "signs": "agree"}, "in_rev-vdW-DF2": {"move_off_the_site_Å": 0.08, "height_over_the_clean_face's_outermost_atoms_Å": -0.06, "nearest_neighbours_Å": {"Si": [2.65, 2.68, 2.75, 2.76, 2.83, 2.88, 3.04], "Ti": [3.1, 3.19]}, "bader_charge_e": -0.09, "largest_move_of_a_film_atom_Å": 0.25, "it_and_its_neighbours_Å": "Ge 0.00 0.00 -0.06; Si -1.56 -2.06 -0.65; Si 0.60 2.52 -0.73; Si 1.46 0.59 -2.31; Si 1.61 -2.20 -0.47; Si 2.83 0.03 -0.01; Si -1.50 0.64 -2.43; Si -3.03 0.15 0.11; Ti 0.00 -1.46 -2.80; Ti -2.05 2.38 -0.61"}}, {"site_under_the_outermost_atoms_Å": 0.6, "the_guest_lies": "beside or over the vacancy, rather than in it", "formation_energy_eV": {"rev-vdW-DF2": 2.57, "RPBE": 2.58, "BEEF-vdW": 2.61, "r²SCAN+rVV10": 2.98, "range": "0.41 eV, 15% of their mean size", "signs": "agree"}, "energy_over_that_at_4.6_Å_eV": {"rev-vdW-DF2": -1.36, "RPBE": -1.26, "BEEF-vdW": -1.45, "r²SCAN+rVV10": -1.38, "range": "0.19 eV, 14% of their mean size", "signs": "agree"}, "in_rev-vdW-DF2": {"move_off_the_site_Å": 2.07, "height_over_the_clean_face's_outermost_atoms_Å": 1.18, "nearest_neighbours_Å": {"Si": [2.54, 2.56, 2.75], "Ti": [2.66]}, "bader_charge_e": -0.13, "largest_move_of_a_film_atom_Å": 0.45, "it_and_its_neighbours_Å": "Ge 0.00 0.00 1.18; Si 1.78 0.18 -0.62; Si 0.38 2.21 -0.05; Ti 1.01 -2.16 0.00; Si -1.63 -1.72 -0.21"}}, {"site_under_the_outermost_atoms_Å": 2.8, "the_guest_lies": "beside or over the vacancy, rather than in it", "formation_energy_eV": {"rev-vdW-DF2": 3.86, "RPBE": 3.86, "BEEF-vdW": 4.1, "r²SCAN+rVV10": 4.29, "range": "0.43 eV, 11% of their mean size", "signs": "agree"}, "energy_over_that_at_4.6_Å_eV": {"rev-vdW-DF2": -0.08, "RPBE": 0.01, "BEEF-vdW": 0.05, "r²SCAN+rVV10": -0.07, "range": "0.13 eV, of values near zero", "signs": "differ"}, "in_rev-vdW-DF2": {"move_off_the_site_Å": 1.38, "height_over_the_clean_face's_outermost_atoms_Å": -1.59, "nearest_neighbours_Å": {"Si": [2.46, 2.5, 2.67, 2.76, 2.76], "Ti": [2.48, 2.57]}, "bader_charge_e": -0.29, "largest_move_of_a_film_atom_Å": 1.1, "it_and_its_neighbours_Å": "Ge 0.00 0.00 -1.59; Si -1.20 -2.03 -2.31; Ti -0.45 1.80 0.05; Si 1.34 -0.44 0.47; Ti 1.56 -1.94 -2.24; Si 0.87 2.42 -2.32; Si 2.41 0.37 -2.88; Si -2.02 -0.21 0.29"}}, {"site_under_the_outermost_atoms_Å": 4.6, "the_guest_lies": "in the site", "formation_energy_eV": {"rev-vdW-DF2": 3.94, "RPBE": 3.85, "BEEF-vdW": 4.05, "r²SCAN+rVV10": 4.36, "range": "0.51 eV, 13% of their mean size", "signs": "agree"}, "in_rev-vdW-DF2": {"move_off_the_site_Å": 0.15, "height_over_the_clean_face's_outermost_atoms_Å": -4.51, "nearest_neighbours_Å": {"Si": [2.58, 2.6, 2.69, 2.69, 2.86, 2.86, 2.91, 2.97, 3.03, 3.07], "Ti": [3.13]}, "bader_charge_e": -0.1, "largest_move_of_a_film_atom_Å": 0.29, "it_and_its_neighbours_Å": "Ge 0.00 0.00 -4.51; Si -0.67 1.75 -2.72; Si 0.67 2.39 -5.25; Si -1.39 -2.18 -5.23; Si 1.41 -2.21 -5.12; Si -2.86 -0.04 -4.56; Si 2.86 -0.04 -4.54; Si -1.48 -0.80 -2.13; Si 1.47 0.52 -7.04; Si -1.49 0.57 -7.08; Si 1.55 -0.75 -1.97; Ti -2.04 2.29 -5.17"}}], "doubts": ["Some of these results are doubtful; see the notes after them."], "notes_on_the_results": {"doubts": ["The state at 2.8 Å isn't the lowest that was found. A structure with one of the film's atoms moved by over 1.5 Å lies 0.18 eV lower, in rev-vdW-DF2 on the structures' mesh, and such structures weren't sought for themselves."]}, "run_times": ["rev-vdW-DF2 single points on a crystal at several volumes in VASP, 3 runs (2 to 6 atoms): 539 to 784 s each on 16 vCPUs (AMD EPYC).", "RPBE single points on a crystal at several volumes in VASP, 3 runs (2 to 6 atoms): 40 to 281 s each on 16 vCPUs (AMD EPYC).", "BEEF-vdW single points on a crystal at several volumes in VASP, 3 runs (2 to 6 atoms): 414 to 917 s each on 16 vCPUs (AMD EPYC).", "r²SCAN+rVV10 single points on a crystal at several volumes in VASP, 3 runs (2 to 6 atoms): 160 to 1,004 s each on 16 vCPUs (AMD EPYC).", "a search with the learned potential PET-MAD, 5 runs (60 atoms): 58 to 136 s each on 16 vCPUs (AMD EPYC).", "rev-vdW-DF2 relaxation of a slab in VASP, with the learned potential PET-MAD choosing the steps, 9 runs (60 atoms): 890 to 2,357 s each on 16 vCPUs (AMD EPYC, Intel Xeon).", "rev-vdW-DF2 single point on a slab in VASP, with Bader's charges by critic2, 7 runs (60 atoms): 597 to 2,919 s each on 16 vCPUs (AMD EPYC, Intel Xeon).", "RPBE, BEEF-vdW and r²SCAN+rVV10 single points on a slab in VASP, 5 runs (60 atoms): 2,307 to 8,014 s each on 16 vCPUs (AMD EPYC, Intel Xeon).", "rev-vdW-DF2 test for spin in VASP, 5 runs (60 atoms): 1,679 to 6,501 s each on 16 vCPUs (AMD EPYC, Intel Xeon)."]}